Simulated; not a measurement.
{"formula": "NdYNBr3", "space_group": "C2/m", "property": "refractive index and optical absorption", "method": {"name": "r²SCAN+rVV10 by independent particles, moved to HSE06's gap, without excitons, local fields, phonons or spin–orbit coupling", "program": "our DFT code", "known_error": "We have no test with 4f electrons held in the core, and in our tests on 54 other crystals with direct gaps over 1.2 eV, it missed the refractive index measured below the gap by 3% on average."}, "notes": ["Local fields would lower the index and the absorption most for light polarised perpendicular to its layers. In our tests on four layered semiconductors, that index less the one within the layers was 0.2 to 0.6 too high, so a large birefringence may be half the real one, and a small one many times too small or of the wrong sign. The 4f electrons of Nd are held in the core, so every transition from or to them is missing, and the real crystal can absorb light below these onsets.", "The onsets share the error of HSE06's gap. In our tests on six semiconductors with 4f electrons in the core, HSE06's gap was narrower than the measured one, mostly an edge of absorption, by 0.35 eV on average and by up to 0.6.", "Coordinates of k are in the reciprocal axes of the conventional cell.", "The remaining notes are on the crystal's structure and ground state.", "Nd is calculated as trivalent, with its 4f electrons held in the core, so their moment and levels are left out. Its PAW file is pslibrary's, regenerated with an added f projector that was set by agreement with VASP.", "The gap in r²SCAN+rVV10 is usually too narrow, but the 4f levels that are left out, above all Pr's and Tb's, can really lie inside a wide gap, and make the real one narrower still."], "values": {"refractive_index_at_long_wavelengths": 2.07, "electronic_permittivity": 4.28, "refractive_index_at_589_nm": 2.14, "refractive_index_at_589_nm_by_polarisation": {"at 21° from a": 2.09, "along b": 2.14, "at 51° from c": 2.17}, "birefringence_at_long_wavelengths": 0.061, "birefringence_at_589_nm": 0.072, "abbe_number": 22, "onset_of_direct_absorption_at_1_per_μm_eV": 3.43, "onset_above_band_gap_eV": 0.64, "onset_of_direct_absorption_at_10_per_μm_eV": 4.11, "direct_absorption_at_589_nm_per_μm": 0, "efficiency_of_an_ideal_solar_cell_0.5_μm_thick_by_direct_absorption_percent": 1.1}, "structure": {"cell": {"a": 16.882, "b": 3.953, "c": 11.152, "beta": 120.4}, "sites": [["Nd", "4i", 0.1348, 0, 0.2875], ["Y", "4i", 0.4189, 0, 0.0436], ["N", "4i", 0.4287, 0, 0.8506], ["Br", "4i", 0.0538, 0, 0.7477], ["Br", "4i", 0.2235, 0, 0.1126], ["Br", "4i", 0.3411, 0, 0.4837]], "relaxed_in": "r²SCAN+rVV10", "starting_structure": "a calculated one from the Open Quantum Materials Database"}, "ground_state": {"method": "r²SCAN+rVV10", "program": "our DFT code", "energy_above_hull_meV_per_atom": 14, "magnetic_order_without_4f_moments": "none"}, "notes_on_the_results": {"notes": ["Every transition is moved up by 0.72 eV, which makes the least direct gap 3.39 eV, as in HSE06. The band gap in HSE06 is 2.79 eV, and without phonons nothing is absorbed between the two.", "The transition across r²SCAN+rVV10's least direct gap, at the zone-boundary point k = (1, 0, 0), is forbidden or nearly so: its Kane energy 2|p|²/m is under 0.01 eV. The first transition at that point whose mean Kane energy is 1 eV or more lies 0.46 eV higher.", "Some polarisation reaches 1 per μm at 3.39 eV, and at 3.57 eV all of them do, a spread of 0.17 eV. The first polarisation lies at 6° from a and the last at 41° from c, 73° apart.", "Up to 10 eV, the mean ε₂, smoothed by 0.1 eV, has peaks of 1.0 at 4.2 eV and 6.9 at 8.5 eV.", "Sunlight (AM1.5G) offers 3.2 mA/cm² above the band gap of 2.79 eV, of which a film 500 nm thick on a mirror, with no reflection at its front, absorbs 0.5 by direct transitions. With only the radiative loss of a perfect absorber with that gap, a film's efficiency would be 1.1%. With so indirect a gap a real film also absorbs with a phonon's help, as silicon does, and could be far more efficient."]}, "run_times": {"this_property": ["Our DFT code, HSE06 single point with band energies (12 atoms, 36 k-points, bands at 3 k-points): 94 s on 16 vCPUs (Intel Xeon).", "Our DFT code, r²SCAN+rVV10 single point with independent-particle optics (12 atoms, 60 k-points, 15-point k-mesh for the optics, 126 bands, k·p interpolation between the k-points): 2.8 min on 4 vCPUs (Intel Xeon).", "Our DFT code, r²SCAN+rVV10 single point with independent-particle optics (12 atoms, 60 k-points, 1 k-point for the optics, 46 empty bands): 93 s on 4 vCPUs (Intel Xeon).", "Together these used 43 vCPU-minutes."]}}